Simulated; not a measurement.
{"material": "amorphous SiO₂/largely crystalline HfO₂ with an oxide layer of 50% Dy and 50% Ra", "family": "dipole layers between amorphous silica and largely crystalline hafnia", "design": {"dopant": "Dy", "codopant": "Ra", "share": 50}, "added_cations_1e14_per_cm2": {"Dy": 3.63, "Ra": 3.63}, "method": "Learned potentials made this structure. NEP89 quenched the two films, and PET-MAD relaxed them, and then, with every mass set to 25 u, melted the middle of the stack at 5000 K, held it at 3200 K for 4.5 ps, cooled it to 1400 K in 9 ps and then to 100 K, and relaxed it. r²SCAN in our DFT code at 500 eV (PAW, Γ point, dipole correction) then relaxed it for up to 12 steps, towards 0.12 eV/Å. Atoms tagged 0 stayed where the potentials put them, and those tagged 2 moved as one body. The undoped stacks' and crystalline oxides' values were calculated beforehand in our DFT code, with the same PAW files. A threshold shift is the vacuum step of a blank, which is the same stack with a layer of HfO₂, less this stack's. The learned potential is poor for open 4f shells, so it melted Y in place of Dy, and only the DFT relaxation tells the two apart. There Dy is trivalent, with its 4f electrons held in the core, so their levels are left out of the gap.", "check_against_measurements": "This method missed its check: for six elements, differences between mean shifts were 0.32 V off, where 0.25 was allowed and predicting no change gives 0.44. That supports a large change's direction, and not its size. The other quantities are unchecked. Measured with Dy alone, in other stacks: about −0.25 V from a 1 nm cap, of which an unknown share reached the interface (Van Elshocht et al., Journal of Vacuum Science and Technology B 27, 209, 2009). No measured shift was compared for Ra.", "limits": "There is no silicon channel, gate metal or fixed charge, and the layer was put at the interface by hand. The potentials have no explicit long-range electrostatics. PET-MAD's energies favour large dipoles more than r²SCAN's do, so it probably exaggerates differences between layers. The slab's free faces can set its gap. The melt's height is fixed by an assumed volume for each oxide, which the added thickness mostly repeats.", "note": "This is one small glass. Its step scatters from glass to glass by 0.6 to 1.2 V, depending on the layer, so only the mean of many is a prediction. A state's shares are as our DFT code divides it among the atoms, and another division would give other shares.", "caution": "Some of these results are doubtful; see the notes after them.", "zero_of_the_shifts": "The blank only adds HfO₂ to HfO₂, which should shift nothing, yet its vacuum step lies 0.26 ± 0.05 V from that of the stack with no layer, for an unknown cause. So the zero of these shifts is unsure by about that much, and those from the blank were mostly more negative than the measured ones.", "threshold_shift_of_all_cells_V": {"mean": -0.805, "standard_error": 0.084, "cells": 126, "mean_from_the_stack_with_no_layer": -0.534}, "r2SCAN": {"vacuum_step_hafnia_less_silica_eV": -0.247, "slab_gap_eV": 3.989, "highest_filled_state_shares": {"Si": 0.0, "O": 0.96, "Hf": 0.04, "Dy": 0.0, "Ra": 0.0}, "lowest_empty_state_shares": {"Si": 0.07, "O": 0.63, "Hf": 0.11, "Dy": 0.11, "Ra": 0.08}, "threshold_shift_V": -0.715, "largest_force_left_eV_per_angstrom": 0.064, "dopants": {"Dy": {"effective_coordination_number": 5.21, "oxygen_bond_angstrom": 2.239, "share_of_its_oxygens_on_Si": 0.19, "share_of_its_oxygens_on_Hf": 0.86}, "Ra": {"effective_coordination_number": 7.26, "oxygen_bond_angstrom": 2.86, "share_of_its_oxygens_on_Si": 0.04, "share_of_its_oxygens_on_Hf": 0.96}}, "Si_O_Si_bridges": 46, "oxygens_on_one_Si": 4, "O_O_bonds": 0}, "structure_from_the_learned_potentials": {"cell_angstrom": [10.5, 10.5, 30.0], "elements": "Si O Si O O Si Si O Si O O O O Si O Si O O O O Si O Si O O Si Si Si O O O O Si O O Si O O O Si O O O Si O Si O O O O O O O Si Si O O O O O O O Si Si Si O Si O O Si O O Hf Hf Hf Hf Hf O O O Hf Hf O Hf Hf O O O O O O Hf O O O O O O Hf Hf O Hf O O O O O O Hf O O O Hf O Hf O Hf Hf O O O O O Hf O Hf O O O O O Hf Hf O Hf Hf O O O O O O O O Dy O Ra Ra Dy Ra Dy O Dy O O O Ra O O O O O", "tags": "111100101001000000000101111000010101001010100010101100110001111111110011222122222111221121121212111112121112121222121121221212121221122121112122111111111111111111", "positions_angstrom": [[7.043, 4.759, 9.264], [5.332, 2.274, 12.044], [2.405, 1.934, 10.716], [2.908, 1.219, 12.086], [0.617, 8.298, 5.948], [5.634, 7.336, 8.629], [5.397, 3.843, 11.624], [6.863, 6.361, 9.079], [0.086, 9.283, 12.322], [8.092, 10.269, 8.025], [0.619, 5.64, 6.084], [4.988, 7.886, 9.981], [3.835, 1.949, 5.458], [0.667, 4.243, 6.914], [4.625, 6.351, 7.803], [8.202, 0.136, 6.43], [4.425, 3.103, 7.7], [7.179, 9.641, 5.618], [0.771, 4.534, 8.513], [8.822, 2.155, 8.659], [4.677, 1.736, 8.538], [5.737, 4.126, 10.051], [8.435, 2.931, 7.292], [2.782, 9.31, 9.728], [6.712, 4.447, 12.443], [2.507, 4.836, 11.49], [4.508, 0.86, 12.184], [1.352, 7.004, 6.544], [7.817, 1.752, 6.307], [5.42, 7.312, 5.457], [9.778, 3.491, 6.592], [0.41, 9.231, 10.733], [3.579, 0.453, 6.101], [8.637, 2.569, 12.269], [2.006, 3.444, 6.482], [3.997, 8.897, 10.754], [9.753, 10.49, 5.95], [1.272, 7.04, 8.178], [3.488, 8.256, 12.127], [5.799, 8.831, 6.023], [4.868, 10.277, 11.025], [2.869, 7.014, 5.996], [1.838, 3.393, 11.14], [7.788, 0.97, 9.073], [6.238, 1.427, 8.862], [0.658, 9.84, 6.446], [8.257, 4.419, 10.315], [2.009, 0.063, 5.891], [10.496, 6.265, 10.389], [0.725, 9.852, 8.055], [7.952, 0.605, 10.64], [7.202, 0.547, 13.319], [3.978, 0.544, 7.679], [3.627, 3.347, 6.304], [10.48, 6.208, 11.994], [1.303, 1.049, 9.951], [5.976, 8.555, 7.616], [4.214, 4.76, 5.705], [7.401, 4.099, 7.815], [1.431, 5.621, 12.488], [10.011, 7.675, 12.64], [3.758, 2.045, 9.843], [8.235, 4.096, 11.901], [1.146, 5.898, 9.288], [8.277, 0.944, 12.197], [4.016, 4.612, 12.05], [1.309, 9.954, 9.565], [9.241, 5.254, 12.564], [4.566, 9.791, 5.54], [4.319, 6.324, 6.2], [9.506, 10.45, 12.6], [2.526, 5.706, 10.123], [6.888, 4.456, 23.012], [9.475, 2.703, 24.11], [4.225, 9.705, 24.103], [1.226, 2.34, 19.993], [9.477, 9.702, 24.108], [8.328, 0.956, 24.536], [5.479, 6.204, 22.527], [2.757, 6.205, 22.723], [1.641, 4.456, 23.014], [5.827, 6.38, 20.358], [6.639, 4.576, 20.79], [1.854, 3.457, 16.316], [9.474, 6.202, 24.109], [5.519, 4.458, 24.486], [2.849, 1.727, 16.361], [1.343, 4.328, 20.701], [0.269, 7.958, 24.476], [7.954, 4.948, 15.205], [6.822, 1.203, 20.88], [1.642, 7.956, 23.006], [5.781, 9.9, 18.103], [8.327, 4.456, 24.538], [6.525, 8.18, 14.741], [0.268, 4.451, 24.484], [10.458, 1.105, 19.082], [1.665, 0.649, 20.927], [6.241, 10.184, 14.854], [4.232, 0.589, 17.306], [4.43, 5.451, 19.294], [6.89, 7.951, 23.008], [4.351, 0.549, 20.536], [2.754, 2.708, 22.726], [7.92, 10.1, 16.357], [9.141, 7.666, 16.013], [4.609, 0.092, 13.598], [0.23, 2.698, 22.528], [5.151, 2.324, 20.458], [8.009, 6.202, 22.716], [7.144, 7.818, 20.948], [5.476, 2.714, 22.527], [6.892, 0.956, 23.008], [2.754, 9.706, 22.715], [3.006, 9.523, 20.374], [5.518, 0.957, 24.475], [0.388, 6.847, 16.941], [7.296, 0.985, 17.749], [8.328, 7.948, 24.536], [5.619, 2.081, 18.484], [8.004, 2.707, 22.721], [3.078, 7.959, 24.533], [5.928, 1.266, 16.14], [4.225, 2.707, 24.113], [4.467, 8.131, 20.201], [1.639, 0.955, 23.009], [1.455, 8.337, 20.794], [3.078, 0.954, 24.534], [6.747, 7.002, 18.441], [0.227, 9.707, 22.522], [5.519, 7.956, 24.479], [9.35, 4.062, 16.28], [8.034, 8.379, 17.652], [3.078, 4.459, 24.543], [4.226, 6.206, 24.112], [2.602, 4.795, 19.053], [5.477, 9.701, 22.52], [4.289, 9.676, 15.868], [1.611, 6.409, 18.483], [2.87, 9.952, 18.406], [0.234, 6.201, 22.529], [1.174, 3.428, 18.161], [0.268, 0.951, 24.482], [8.001, 9.703, 22.726], [8.148, 6.884, 14.301], [1.727, 8.01, 15.944], [9.457, 5.635, 20.237], [0.358, 0.118, 16.22], [6.219, 9.694, 20.28], [3.963, 7.596, 17.449], [3.055, 8.906, 14.099], [8.229, 2.69, 17.291], [10.201, 9.758, 20.196], [9.859, 8.137, 18.482], [0.664, 5.158, 15.814], [8.155, 9.988, 19.017], [5.949, 4.277, 16.952], [1.176, 9.572, 13.444], [3.233, 2.824, 19.694], [3.307, 4.663, 17.014], [0.142, 2.617, 15.592], [9.395, 5.432, 17.685]]}, "structure_after_r2SCAN": {"cell_angstrom": [10.5, 10.5, 30.0], "elements": "Si O Si O O Si Si O Si O O O O Si O Si O O O O Si O Si O O Si Si Si O O O O Si O O Si O O O Si O O O Si O Si O O O O O O O Si Si O O O O O O O Si Si Si O Si O O Si O O Hf Hf Hf Hf Hf O O O Hf Hf O Hf Hf O O O O O O Hf O O O O O O Hf Hf O Hf O O O O O O Hf O O O Hf O Hf O Hf Hf O O O O O Hf O Hf O O O O O Hf Hf O Hf Hf O O O O O O O O Dy O Ra Ra Dy Ra Dy O Dy O O O Ra O O O O O", "tags": "111100101001000000000101111000010101001010100010101100110001111111110011222122222111221121121212111112121112121222121121221212121221122121112122111111111111111111", "positions_angstrom": [[7.069, 4.766, 9.266], [5.398, 2.266, 11.986], [2.434, 1.92, 10.734], [2.979, 1.214, 12.085], [0.617, 8.298, 5.948], [5.634, 7.336, 8.629], [5.466, 3.835, 11.607], [6.863, 6.361, 9.079], [0.192, 9.283, 12.309], [8.092, 10.269, 8.025], [0.619, 5.64, 6.084], [5.01, 7.885, 9.976], [3.835, 1.949, 5.458], [0.667, 4.243, 6.914], [4.625, 6.351, 7.803], [8.202, 0.136, 6.43], [4.425, 3.103, 7.7], [7.179, 9.641, 5.618], [0.771, 4.534, 8.513], [8.822, 2.155, 8.659], [4.677, 1.736, 8.538], [5.763, 4.126, 10.028], [8.435, 2.931, 7.292], [2.831, 9.314, 9.66], [6.789, 4.417, 12.403], [2.574, 4.823, 11.468], [4.586, 0.853, 12.145], [1.352, 7.004, 6.544], [7.817, 1.752, 6.307], [5.42, 7.312, 5.457], [9.778, 3.491, 6.592], [0.495, 9.182, 10.713], [3.579, 0.453, 6.101], [8.75, 2.569, 12.19], [2.006, 3.444, 6.482], [4.017, 8.912, 10.727], [9.753, 10.49, 5.95], [1.272, 7.04, 8.178], [3.504, 8.266, 12.084], [5.799, 8.831, 6.023], [4.896, 10.288, 10.953], [2.869, 7.014, 5.996], [1.882, 3.385, 11.148], [7.788, 0.97, 9.073], [6.238, 1.427, 8.862], [0.658, 9.84, 6.446], [8.302, 4.441, 10.283], [2.009, 0.063, 5.891], [10.56, 6.276, 10.382], [0.725, 9.852, 8.055], [7.97, 0.598, 10.62], [7.304, 0.581, 13.279], [3.978, 0.544, 7.679], [3.627, 3.347, 6.304], [10.569, 6.21, 11.986], [1.334, 1.034, 9.964], [5.976, 8.555, 7.616], [4.214, 4.76, 5.705], [7.401, 4.099, 7.815], [1.522, 5.624, 12.457], [10.127, 7.673, 12.632], [3.766, 2.051, 9.831], [8.319, 4.095, 11.871], [1.186, 5.889, 9.284], [8.368, 0.948, 12.162], [4.08, 4.599, 12.045], [1.349, 9.945, 9.556], [9.331, 5.25, 12.51], [4.566, 9.791, 5.54], [4.319, 6.324, 6.2], [9.59, 10.438, 12.499], [2.584, 5.664, 10.078], [7.224, 4.47, 22.858], [9.811, 2.717, 23.957], [4.561, 9.72, 23.949], [1.495, 2.393, 19.885], [9.813, 9.717, 23.954], [8.664, 0.971, 24.382], [5.815, 6.218, 22.374], [3.093, 6.219, 22.569], [1.977, 4.47, 22.861], [6.154, 6.381, 20.206], [6.974, 4.594, 20.653], [2.104, 3.442, 16.18], [9.81, 6.216, 23.956], [5.855, 4.473, 24.333], [3.06, 1.698, 16.25], [1.684, 4.376, 20.57], [0.605, 7.972, 24.323], [8.207, 4.973, 15.095], [7.115, 1.22, 20.724], [1.978, 7.971, 22.853], [6.026, 9.956, 18.005], [8.663, 4.47, 24.385], [6.693, 8.169, 14.74], [0.604, 4.466, 24.33], [10.725, 1.147, 18.966], [1.957, 0.668, 20.773], [6.382, 10.184, 14.842], [4.453, 0.654, 17.271], [4.747, 5.422, 19.176], [7.226, 7.965, 22.854], [4.646, 0.554, 20.387], [3.09, 2.722, 22.573], [8.128, 10.103, 16.241], [9.44, 7.712, 15.87], [4.753, 0.083, 13.53], [0.566, 2.712, 22.375], [5.431, 2.338, 20.324], [8.345, 6.216, 22.563], [7.477, 7.829, 20.803], [5.812, 2.728, 22.373], [7.228, 0.97, 22.855], [3.09, 9.721, 22.561], [3.307, 9.52, 20.224], [5.854, 0.972, 24.322], [0.697, 6.844, 16.785], [7.546, 1.017, 17.638], [8.664, 7.963, 24.382], [5.896, 2.118, 18.375], [8.34, 2.722, 22.568], [3.414, 7.974, 24.38], [6.148, 1.298, 16.057], [4.561, 2.722, 23.959], [4.779, 8.131, 20.078], [1.975, 0.97, 22.855], [1.755, 8.346, 20.659], [3.414, 0.968, 24.38], [7.066, 7.04, 18.298], [0.563, 9.721, 22.369], [5.855, 7.97, 24.326], [9.61, 4.075, 16.168], [8.36, 8.411, 17.524], [3.414, 4.473, 24.39], [4.562, 6.221, 23.959], [2.903, 4.808, 18.876], [5.813, 9.716, 22.366], [4.504, 9.74, 15.801], [1.92, 6.427, 18.32], [3.098, 9.958, 18.287], [0.57, 6.215, 22.376], [1.441, 3.452, 18.038], [0.604, 0.965, 24.329], [8.337, 9.717, 22.572], [8.339, 6.92, 14.256], [2.022, 8.002, 15.775], [9.846, 5.86, 20.084], [0.585, 0.122, 16.23], [6.516, 9.693, 20.138], [4.351, 7.602, 17.306], [3.17, 8.962, 14.09], [8.482, 2.698, 17.15], [10.512, 9.807, 20.059], [10.21, 8.227, 18.316], [0.93, 5.164, 15.657], [8.442, 10.004, 18.886], [6.21, 4.317, 16.88], [1.271, 9.615, 13.418], [3.502, 2.79, 19.523], [3.576, 4.639, 16.865], [0.388, 2.623, 15.478], [9.686, 5.481, 17.532]]}, "notes_on_the_results": {"known_limit": "Where our DFT code holds a lanthanide's 4f shell in the core, it uses pslibrary's PAW files with an added f projector. That projector was set by agreement with VASP, so a repeat in VASP isn't wholly independent. "}, "run_times": ["melt and quench of 2 cells with the learned potential PET-MAD, 64 runs (162 atoms): 3,016 to 5,166 s each on 4 vCPUs (AMD EPYC, Intel Xeon).", "r²SCAN relaxation in our DFT code, 126 runs (162 atoms): 286 to 3,027 s each on 16 vCPUs (AMD EPYC, Intel Xeon).", "HSE06 single point in our DFT code, 4 runs (162 atoms): 567 to 840 s each on 16 vCPUs (AMD EPYC)."]}